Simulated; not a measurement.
{"formula": "YPd2Bi", "space_group": "Fm-3m", "property": "surface energy and work function", "of": {"face": "(1 0 0)", "terminations": ["2 Pd, with YBi at 1.72 Å beneath it as cut", "YBi, with 2 Pd at 1.72 Å beneath it as cut"]}, "method": {"name": "r²SCAN on a slab", "program": "dft", "known_error": "In our r²SCAN tests, work functions were 0.2 eV too low on average and up to 0.7 (37 faces of 16 crystals), and five elements' mean surface energies within 21% of measurement; compounds' are untested."}, "notes": ["The surface stress is rough: in our test on one face of a metal, it went from 0.8 to 1.9 N/m with the mesh and the thickness.", "The cut breaks 16.8 Pd–Bi (2.98 Å), 16.8 Y–Pd (2.98 Å) and 8.4 Y–Bi (3.45 Å) bonds per nm², besides 8.4 Pd–Pd (3.45 Å) contacts, for the two new faces together.", "The slab's two sides differ, so its energy and stress are their means, and any pair of numbers is in the order of the terminations.", "The slab is bare and stoichiometric. A learned potential (PET-OMat) chose its cut and starting positions, from which r²SCAN relaxed it, with its middle held. A reconstruction may have been missed, and no other thickness was tried.", "The values leave out spin–orbit coupling."], "caution": "Some of these results are doubtful; see the notes after them.", "values": {"mean_surface_energy_J_per_m2": 1.04, "work_function_eV": [4.24, 2.96], "mean_tensile_surface_stress_averaged_over_directions_N_per_m": 0.6, "outer_atoms_move_out_from_slab_middle_A": [{"Pd": -0.33}, {"Y": -0.15, "Bi": 0.01}]}, "structure": {"cell": {"a": 6.893}, "sites": [["Y", "4a", 0, 0, 0], ["Pd", "8c", 0.25, 0.25, 0.25], ["Bi", "4b", 0.5, 0.5, 0.5]], "relaxed_in": "r²SCAN", "starting_structure": "a calculated one from the Materials Project", "slab": {"atoms": 20, "thickness_A": 17.2, "surface_cell": {"a": 4.87, "b": 4.87, "gamma": 90.0}}}, "ground_state": {"method": "r²SCAN", "program": "dft", "energy_above_hull_meV_per_atom": 107, "magnetic_order": "none"}, "notes_on_the_results": {"notes": ["Relaxed in a learned potential, the crystal itself gains a little by distorting, which may have lowered this surface energy by up to 0.06 J/m².", "Another cut of this face gives 1.04 J/m²."]}, "run_times": {"this_property": ["The learned potential PET-OMat, first guess at the structure, which DFT may not use (4 atoms): 9 s on 4 vCPUs (Intel Xeon).", "The learned potential PET-OMat, screening and relaxations of candidate slabs, 3 runs (at most 112 atoms): from 33 s (1 face) to 89 s (8 faces) on 16 vCPUs (Intel Xeon), summing to 2.8 min.", "r²SCAN relaxation in a fixed cell, 4 runs (cell with vacuum): from 29 s (20 atoms, 64 k-points, 5 steps) to 66 s (40 atoms, 32 k-points, 6 steps) on 16 vCPUs (AMD EPYC), summing to 3.0 min.", "r²SCAN single point, 6 runs: from 25 s (20 atoms, 144 k-points, cell with vacuum) to 75 s (32 atoms, 84 k-points, cell with vacuum) on 16 vCPUs (AMD EPYC), summing to 4.4 min.", "r²SCAN single point, 2 runs (4 atoms): 35 s (2,736 k-points) and 54 s (2,592 k-points) on 4 vCPUs (AMD EPYC).", "Together these used 2.8 vCPU-hours.", "These runs were for 4 cuts of its faces together."]}}